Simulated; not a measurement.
{"formula": "MoTe2", "space_group": "P6_3/mmc", "property": "core-level shift in X-ray photoemission", "of": {"line": "Te 3d", "reference": "NiTe₂, in space group 164"}, "method": {"name": "r²SCAN without spin–orbit coupling, with a core electron taken out of one atom in a supercell of 54 atoms, and the valence electrons relaxed (ΔSCF). Our own script subtracts the reference crystal's result", "program": "VASP 6.6.1, with our DFT code and pydefect 0.10.1 for a charged supercell's images", "known_error": "In our tests on 31 lines of mostly covalent crystals with a gap and no oxygen or halogen, it missed the measured shifts by 0.3 eV on average, usually too high, and by about 0.9 in diamond, AlN and ZnS, while in ionic oxides most shifts were about 1 eV too high."}, "notes": ["The hole leaves the supercell charged. The screening part includes a correction of +0.10 eV for its periodic images, with the electrons' permittivity of 8.7 to 18.8 that our DFT code gives in r²SCAN.", "Counted from the valence band's top, as the known error's measurements of such crystals are too, a shift tells as much of that top as of the atom's charge. Counted from the Fermi level, as most spectra are, the line would lie higher by up to that top's real distance from the conduction band. The top is r²SCAN's, whose error differs between kinds of state, so a small shift between two crystals with unlike tops may be the functional's.", "If the valence band's top is mainly of the p states of Te, spin–orbit coupling would raise it, and the shift with it, by tenths of an eV.", "A positive shift is a higher binding energy than the reference's. The initial-state part is from the level's depth in the ground state, and the screening part is positive where the hole is screened less well than in the reference. Satellites, vibrations and surfaces are left out.", "The level's depth is from the crystal's own cell, and the screening part from two runs of the supercell with the same settings, with the hole and without. There the hole's atom is a species of its own, and the others may have softer PAW files.", "The reference was calculated at its measured structure.", "The remaining notes are on the crystal's structure and ground state.", "Without spin–orbit coupling, a narrow gap in r²SCAN+rVV10 of a compound of Sb, Te, Hg or Tl can be too wide as well as too narrow."], "values": {"binding_energy_from_the_valence_band_top_eV": 572.47, "binding_energy_shift_eV": -0.15, "initial_state_part_eV": -0.8, "screening_part_eV": 0.65, "counted_from": "the valence band's top", "reference_counted_from": "the Fermi level"}, "structure": {"cell": {"a": 3.542, "c": 14.18}, "sites": [["Mo", "2c", "1/3", "2/3", 0.25], ["Te", "4f", "1/3", "2/3", 0.6234]], "relaxed_in": "r²SCAN+rVV10", "starting_structure": "a measured one from the Crystallography Open Database"}, "ground_state": {"method": "r²SCAN+rVV10", "program": "our DFT code", "energy_above_hull_meV_per_atom": 0, "magnetic_order": "none"}, "run_times": {"this_property": ["Our DFT code, r²SCAN DFPT permittivity and Born charges with their ground state (6 atoms, 300 k-points, 300-point k-mesh for the density and further k-points of its own for the field's response): 12 s on 16 vCPUs (AMD EPYC).", "pydefect, image-charge correction: 2 s on 4 vCPUs (AMD EPYC).", "Its runs, timed or not, include those on its reference."]}}